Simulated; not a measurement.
{"material": "amorphous In₃₅Si₃₀Sn₁₈Ga₁₇ oxide", "family": "amorphous oxide semiconductors", "design": {"base": "In", "second": "Si", "second_percent": 30, "third": "Sn", "third_percent": 18, "fourth": "Ga", "fourth_percent": 17}, "nominal_atomic_percent": {"Ga": 6.2, "In": 12.77, "O": 63.5, "Si": 10.95, "Sn": 6.57}, "method": "One cell of this glass, which learned potentials quenched from the melt and DFT then relaxed. One cell's values scatter about the glass's. Springs kept the hot anions from pairing. So fast a quench leaves more disorder than a real glass has, and the composition may really crystallise or unmix. VASP then calculated the cells in r²SCAN+rVV10 at one k-point, without spin. A cell counts as relaxed if no force is over 0.15 eV/Å. A learned potential proposes how the ions follow a strain or a field, and directions in which it slides are pinned. That can leave one cell's modulus a fifth too high. The moduli are Voigt's averages, an upper bound. Neighbours are counted within 1.32 times the cation's usual distance to its three nearest anions, and their means are over the cations. The mean bond length averages each kind of bond's median. The formation energy is from the elements' crystals and molecules, whose runs had their own cutoff and k-meshes, with no correction. The electrons' responses are plain r²SCAN's. The spectrum is of independent electrons on a finer mesh, with the empty bands raised by HSE06's shift. Tauc's line is fitted where α is 30,000 to 200,000 per cm, and no gap is given where it ends well below the cells' lowest transitions. The index is at 633 nm, from ε∞ in a finite field, with that spectrum's dispersion.", "check_against_measurements": {"summary": "Against measurements on dense films and bulk glasses of oxides and oxynitrides, this method's mean error, and its root-mean-square error in a change, were: density 1% low and 5% (45 cases); Young's modulus 18% low and 21% (29 cases); index 1% high and 3% (34 cases); dielectric constant κ 3% low and 37% (76 cases); Tauc gap 13% low and 23% (31 cases, and 1 with no value). Over amorphous materials of all sorts, they were 1% high and 2% for 50 bond lengths, and 1% high and 13% for 53 coordination numbers. No formation energy or thermal conductivity was compared.", "properties": {"density": {"bar": "met", "least_change_taken_as_resolved": "12%"}, "Young's modulus": {"bar": "missed, with an error in a change of 21% (23% among films), against a bar of 11% and 64% for predicting no change", "least_change_taken_as_resolved": "26%"}, "refractive index": {"bar": "missed, with an error in a change of 4.1% among films, against a bar of 3.5% and 19% for predicting no change", "least_change_taken_as_resolved": "7%"}, "dielectric constant κ": {"bar": "missed, with an error in a change of 37% (45% among films), against a bar of 15% and 90% for predicting no change", "least_change_taken_as_resolved": "57%"}, "mean bond length": {"bar": "missed, with an error in a change of 2.7% among films, against a bar of 2% and 22% for predicting no change", "least_change_taken_as_resolved": "4%"}, "mean coordination number": {"bar": "missed, with an error in a change of 13% (15% among films), against a bar of 10% and 69% for predicting no change", "least_change_taken_as_resolved": "17%"}}}, "atoms_in_the_cell": {"Ga": 7, "In": 13, "O": 64, "Si": 11, "Sn": 6}, "density_g_per_cm3": 5.189, "youngs_modulus_gpa": 93.449, "mean_coordination": 4.946, "mean_bond_length_angstrom": 1.977, "formation_energy_ev_per_atom": -2.163, "static_dielectric_constant": 11.053, "refractive_index": 1.864, "tauc_gap_ev": 3.17, "bulk_modulus_gpa": 86.67, "shear_modulus_gpa": 35.39, "electronic_dielectric_constant": 3.368, "hse06_gap_between_levels_at_gamma_ev": 2.972, "failures": [], "structure_from_the_learned_potential": {"cubic_cell_side_angstrom": 10.916, "positions_angstrom": {"Ga": [[6.25, 10.107, 8.149], [6.416, 3.771, 1.879], [8.787, 3.657, 8.671], [4.736, 7.916, 0.277], [8.736, 0.758, 7.167], [4.765, 0.859, 10.686], [0.708, 10.098, 7.153]], "In": [[10.092, 7.89, 1.413], [9.869, 3.893, 1.544], [10.778, 6.103, 8.021], [2.982, 0.382, 3.944], [2.831, 1.633, 7.728], [6.922, 0.724, 4.784], [1.51, 7.688, 4.915], [10.691, 1.148, 10.032], [10.121, 10.753, 4.305], [8.769, 3.357, 4.691], [2.165, 2.674, 1.078], [4.802, 7.189, 5.083], [7.573, 1.66, 10.333]], "O": [[7.125, 10.042, 1.937], [0.491, 8.133, 8.648], [4.24, 5.261, 9.22], [3.574, 4.029, 0.433], [10.724, 3.958, 8.136], [9.07, 1.693, 8.668], [3.37, 8.952, 5.06], [6.466, 4.794, 0.323], [6.446, 6.273, 8.327], [5.031, 9.384, 7.02], [6.944, 0.442, 6.948], [2.191, 9.687, 10.65], [0.029, 7.197, 3.521], [0.888, 7.526, 0.276], [5.167, 4.004, 3.154], [8.36, 4.123, 6.848], [9.121, 1.412, 5.522], [1.023, 4.471, 1.321], [6.151, 5.333, 5.243], [1.362, 2.671, 9.934], [0.973, 0.787, 8.072], [9.799, 9.738, 2.308], [5.189, 0.102, 3.522], [2.418, 9.496, 7.518], [0.439, 9.431, 5.425], [8.807, 0.368, 0.386], [4.184, 3.61, 5.641], [4.1, 6.48, 6.963], [4.659, 9.492, 1.31], [8.904, 5.368, 9.386], [3.489, 6.946, 1.164], [7.355, 8.842, 8.746], [10.572, 3.045, 3.404], [9.425, 2.911, 10.732], [2.375, 2.341, 3.148], [3.372, 0.835, 0.899], [4.17, 1.996, 9.288], [9.141, 5.471, 4.822], [8.579, 0.91, 3.098], [9.422, 5.923, 2.021], [0.887, 0.858, 0.911], [8.04, 9.849, 4.789], [1.339, 3.647, 5.278], [8.387, 7.591, 3.538], [9.743, 10.137, 7.462], [2.112, 10.057, 2.53], [6.102, 0.079, 9.792], [1.234, 6.256, 6.469], [4.469, 7.849, 9.352], [6.87, 7.657, 5.765], [2.413, 3.691, 7.74], [5.928, 8.522, 3.624], [9.168, 7.184, 7.332], [9.042, 7.684, 10.542], [6.883, 3.184, 9.083], [8.057, 3.629, 2.627], [1.408, 5.383, 9.498], [10.594, 9.823, 10.157], [6.465, 7.505, 0.57], [6.652, 2.75, 4.948], [0.927, 1.037, 4.657], [3.058, 6.238, 4.485], [3.518, 0.482, 6.053], [5.851, 2.256, 0.626]], "Si": [[7.393, 8.435, 4.446], [9.519, 6.417, 3.59], [4.783, 6.56, 8.439], [1.055, 2.6, 4.123], [1.242, 3.868, 8.881], [3.592, 9.77, 6.48], [2.112, 10.682, 1.056], [5.494, 3.899, 4.734], [0.943, 8.763, 10.118], [5.652, 9.776, 2.518], [8.575, 10.763, 1.88]], "Sn": [[7.463, 6.379, 10.292], [2.687, 4.909, 6.024], [5.152, 3.724, 10.026], [2.301, 5.69, 0.379], [7.666, 5.962, 6.611], [9.263, 8.735, 8.817]]}}, "structure_relaxed_by_dft": {"cubic_cell_side_angstrom": 10.881, "positions_angstrom": {"Ga": [[6.22, 10.058, 8.123], [6.38, 3.743, 1.881], [8.764, 3.644, 8.653], [4.719, 7.915, 0.262], [8.705, 0.753, 7.138], [4.739, 0.843, 10.674], [0.712, 10.064, 7.132]], "In": [[10.106, 7.877, 1.411], [9.835, 3.888, 1.539], [10.751, 6.083, 7.996], [2.97, 0.35, 3.916], [2.832, 1.649, 7.676], [6.884, 0.722, 4.756], [1.504, 7.657, 4.872], [10.657, 1.139, 9.995], [10.09, 10.706, 4.289], [8.751, 3.341, 4.679], [2.148, 2.67, 1.101], [4.781, 7.163, 5.049], [7.538, 1.657, 10.299]], "O": [[7.107, 10.006, 1.921], [0.514, 8.111, 8.596], [4.211, 5.292, 9.237], [3.57, 4.016, 0.45], [10.693, 3.931, 8.108], [9.032, 1.679, 8.646], [3.342, 8.932, 5.024], [6.453, 4.779, 0.322], [6.423, 6.243, 8.302], [5.034, 9.329, 6.953], [6.91, 0.434, 6.915], [2.208, 9.679, 10.588], [0.027, 7.172, 3.482], [0.926, 7.514, 0.267], [5.12, 3.968, 3.157], [8.327, 4.102, 6.827], [9.116, 1.406, 5.499], [1.024, 4.478, 1.357], [6.125, 5.323, 5.219], [1.35, 2.66, 9.935], [0.971, 0.803, 8.036], [9.779, 9.719, 2.305], [5.164, 0.108, 3.498], [2.43, 9.476, 7.508], [0.421, 9.372, 5.412], [8.787, 0.355, 0.358], [4.18, 3.592, 5.672], [4.086, 6.457, 6.933], [4.642, 9.502, 1.273], [8.892, 5.369, 9.358], [3.494, 6.937, 1.186], [7.327, 8.789, 8.73], [10.551, 3.03, 3.401], [9.38, 2.915, 10.69], [2.386, 2.329, 3.158], [3.344, 0.844, 0.929], [4.147, 1.991, 9.272], [9.108, 5.456, 4.8], [8.532, 0.921, 3.075], [9.378, 5.912, 1.982], [0.86, 0.841, 0.928], [8.018, 9.825, 4.766], [1.346, 3.592, 5.31], [8.345, 7.569, 3.51], [9.71, 10.102, 7.446], [2.092, 9.977, 2.518], [6.079, 0.061, 9.767], [1.221, 6.238, 6.435], [4.463, 7.876, 9.3], [6.846, 7.64, 5.749], [2.427, 3.703, 7.752], [5.894, 8.498, 3.601], [9.144, 7.166, 7.292], [9.027, 7.669, 10.527], [6.838, 3.179, 9.036], [8.031, 3.634, 2.633], [1.383, 5.369, 9.496], [10.573, 9.791, 10.12], [6.445, 7.488, 0.589], [6.635, 2.74, 4.946], [0.936, 0.998, 4.636], [3.041, 6.198, 4.45], [3.519, 0.486, 6.021], [5.832, 2.235, 0.649]], "Si": [[7.362, 8.414, 4.426], [9.473, 6.395, 3.557], [4.768, 6.561, 8.41], [1.06, 2.572, 4.128], [1.236, 3.853, 8.874], [3.588, 9.741, 6.447], [2.095, 10.639, 1.054], [5.471, 3.878, 4.734], [0.965, 8.744, 10.063], [5.633, 9.752, 2.493], [8.552, 10.735, 1.859]], "Sn": [[7.447, 6.369, 10.274], [2.677, 4.894, 6.016], [5.122, 3.718, 9.989], [2.308, 5.678, 0.396], [7.64, 5.943, 6.585], [9.238, 8.694, 8.789]]}}, "run_times": ["melt and quench on the learned potential PET-MAD-S 1.6 (with VASP's single points, to correct its pressure), 6 runs (99 to 104 atoms): 3,013 to 6,318 s each on 16 vCPUs (AMD EPYC, Intel Xeon).", "r²SCAN+rVV10 relaxation in VASP, 6 runs (99 to 104 atoms): 968 to 8,436 s each on 16 vCPUs (AMD EPYC, Intel Xeon).", "r²SCAN response to a field in VASP, 4 runs (99 to 104 atoms): 2,046 to 2,713 s each on 16 vCPUs (AMD EPYC).", "r²SCAN+rVV10 force constants in VASP, 4 runs (99 to 104 atoms): 1,353 to 2,428 s each on 16 vCPUs (AMD EPYC, Intel Xeon).", "r²SCAN+rVV10 elastic constants in VASP, 6 runs (99 to 104 atoms): 2,534 to 3,708 s each on 16 vCPUs (AMD EPYC).", "HSE06 levels in VASP, 4 runs (99 to 104 atoms): 257 to 368 s each on 16 vCPUs (AMD EPYC, Intel Xeon).", "r²SCAN optical spectrum in VASP, 4 runs (99 to 104 atoms): 1,806 to 2,515 s each on 16 vCPUs (AMD EPYC, Intel Xeon)."]}